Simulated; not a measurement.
{"formula": "Pt3Pb", "space_group": "Pm-3m", "property": "electric field gradients and quadrupole couplings", "method": {"name": "r²SCAN", "program": "dft", "known_error": "These runs use's own PAW data, which differ from the ground state's."}, "notes": ["The gradients are for atoms at rest. Vzz is the tensor's principal value of largest size.", "Spin–orbit coupling is left out, which can move the gradients at and beside Pt and Pb. In our tests it moved some heavy elements' by next to nothing, and Bi's in Bi₂Se₃ by over half.", "We haven't compared a gradient at Pt with measurement, so the known error doesn't cover it."], "structure": {"cell": {"a": 4.093}, "sites": [["Pt", "3c", 0, 0.5, 0.5], ["Pb", "1a", 0, 0, 0]], "relaxed_in": "r²SCAN", "starting_structure": "a measured one from the Crystallography Open Database"}, "values": {"sites": {"Pt": {"Vzz_1e21_V_per_m2": -17.4, "asymmetry": 0.0, "Vzz_axis": "along ⟨100⟩"}, "Pb": {"Vzz_1e21_V_per_m2": 0.0}}}, "ground_state": {"method": "r²SCAN", "program": "dft", "energy_above_hull_meV_per_atom": 37, "magnetic_order": "none"}, "notes_on_the_results": {"notes": ["Among the atoms of Pt, Vzz lies along 3 different directions.", "By Löwdin's projections in the DFT code, Pt's d orbitals hold 9.11 electrons, and dxy + dx²−y² − (dxz + dyz)/2 − dz² is +0.01, with z along the axis of Vzz. These counts move charge from anions to cations, so they compare only between sites with like neighbours, and to about 0.03 electron. A positive imbalance makes Vzz more positive, but uneven p orbitals, which aren't counted, often outweigh it.", "The gradient at Pt is what is left of large parts that cancel."]}, "run_times": {"this_property": ["r²SCAN single point with electric field gradients (4 atoms, 16,384 k-points): 32 s on 4 vCPUs (Intel Xeon).", "r²SCAN single point with electric field gradients on a coarser k-mesh as a check (4 atoms, 5,488 k-points): 11 s on 4 vCPUs (Intel Xeon).", "r²SCAN single point (4 atoms, 3,456 k-points): 12 s on 4 vCPUs (AMD EPYC).", "Together these used 3.7 vCPU-minutes."]}}